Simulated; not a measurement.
{"formula": "BiOF", "space_group": "P2_1/c", "property": "refractive index and optical absorption", "method": {"name": "r²SCAN by independent particles, moved to HSE06's gap, without excitons, local fields, phonons or spin–orbit coupling", "program": "dft", "known_error": "In our tests on 54 crystals with direct gaps over 1.2 eV, it missed the refractive index measured below the gap by 3% on average, while Abbe numbers were about a quarter too high, and absorption near the edge was often only half the measured."}, "notes": ["If p, d or f levels of Bi form a band edge, spin–orbit coupling mixes them, which can brighten a weak or forbidden transition, though not one that parity forbids, and can shrink the spread between polarisations.", "The onsets share the error of HSE06's gap. In our tests on 56 compounds of Tl, Pb or Bi, HSE06 without spin–orbit coupling missed the measured gap by 0.5 eV on average, and was usually too wide.", "The remaining notes are on the crystal's structure and ground state.", "With spin–orbit coupling a gap in r²SCAN is usually too narrow, so it needn't be nearer the real one than the gap without."], "caution": "Some of these results are doubtful; see the notes after them.", "values": {"refractive_index_at_long_wavelengths": 2.04, "electronic_permittivity": 4.16, "refractive_index_at_589_nm": 2.1, "refractive_index_at_589_nm_by_polarisation": {"along c": 2.08, "perpendicular to the bc plane": 2.09, "along b": 2.13}, "birefringence_at_long_wavelengths": 0.042, "birefringence_at_589_nm": 0.049, "abbe_number": 24, "onset_of_direct_absorption_at_1_per_μm_eV": 4.56, "onset_above_band_gap_eV": 0.15, "onset_of_direct_absorption_at_10_per_μm_eV": 4.8, "direct_absorption_at_589_nm_per_μm": 0, "efficiency_of_an_ideal_solar_cell_0.5_μm_thick_by_direct_absorption_percent": 0.0}, "measured": ["Measured on BiOF (zavaritskite, P4/nmm): refractive index 2.213 (at 589 nm).", "Measured on BiOF (zavaritskite, P4/nmm): refractive index 2.213 (at 589 nm, in the basal plane)."], "structure": {"cell": {"a": 5.757, "b": 5.926, "c": 5.933, "beta": 95.8}, "sites": [["Bi", "4e", 0.2403, 0.0436, 0.1965], ["O", "4e", 0.0744, 0.1712, 0.8751], ["F", "4e", 0.4415, 0.7332, 0.4759]], "relaxed_in": "r²SCAN", "starting_structure": "a calculated one from the Alexandria database"}, "ground_state": {"method": "r²SCAN", "program": "dft", "energy_above_hull_meV_per_atom": 30, "magnetic_order": "none"}, "notes_on_the_results": {"notes": ["Every transition is moved up by 0.65 eV, which makes the least direct gap 4.45 eV, as in HSE06. The band gap in HSE06 is 4.41 eV, and without phonons nothing is absorbed between the two.", "The transition across r²SCAN's least direct gap, at Γ, is forbidden or nearly so: its Kane energy 2|p|²/m is under 0.01 eV. The first transition at that point whose mean Kane energy is 1 eV or more lies 0.28 eV higher.", "Some polarisation reaches 1 per μm at 4.47 eV, and at 4.77 eV all of them do, a spread of 0.30 eV. The first polarisation lies along b and the last at 30° from c, 90° apart.", "Up to 11 eV, the mean ε₂, smoothed by 0.1 eV, has peaks of 5.4 at 6.1 eV and 6.7 at 7.4 eV.", "Spin–orbit coupling, which is left out, narrows the least direct gap by 0.49 eV, and may move the onsets by as much.", "The remaining notes are on the crystal's structure and ground state.", "The crystal lies 30 meV per atom above another structure of this formula, one built by analogy with a form of ScOF, in space group Pbcm.", "Another structure of this formula, a measured one (COD 1008842) in space group P4/nmm, lies 28 meV per atom below the crystal.", "Without spin–orbit coupling, a wide gap in r²SCAN of an oxide of Bi is typically within about 10% of the measured edge of absorption."]}, "run_times": {"this_property": ["HSE06 single point with band energies (12 atoms, 36 k-points, bands at 7 k-points): 13 s on 16 vCPUs (AMD EPYC).", "r²SCAN single point with independent-particle optics (12 atoms, 90 k-points, 98 bands, k·p interpolation between the k-points): 75 s on 4 vCPUs (Intel Xeon).", "r²SCAN single point with independent-particle optics (12 atoms, 90 k-points, 1 k-point for the optics, 23 empty bands): 16 s on 4 vCPUs (Intel Xeon).", "Together these used 9.5 vCPU-minutes."]}}